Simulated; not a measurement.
{"formula": "Zr3CoP2", "space_group": "P2_1/m", "property": "relaxed structure and formation energy", "method": {"name": "r²SCAN", "program": "dft", "known_error": "On compounds other than oxides and halides in our tests, it missed measured formation enthalpies by 0.06 eV per atom and volumes by 1.6% on average. Its competing phases and elements may have used any of our builds. Put on one zero, their energies agreed within 0.13 meV per atom in nine of ten, but about one magnetic run in fifty ended in another state."}, "notes": ["A learned potential took the relaxation's first steps, and DFT finished it. No distortion of lower symmetry was looked for, except any that an order of spins or orbitals brings, so the crystal may be unstable against one.", "The hull is built from a list of measured and predicted phases of these elements, in the same method. Most of those were relaxed by a learned potential and then loosely by DFT, which in a few left the potential's cell as it was.", "In our tests the cohesive energies of 22 transition metals missed by 0.4 eV per atom on average, and a compound carries its elements' errors in proportion.", "The states at the Fermi level are averaged over about 0.1 eV.", "A label such as Zr1 counts that element's sites, in the structure's order.", "The formation energy is relative to ω-Zr (lower in r²SCAN than its usual form), ferromagnetic fcc Co (lower in r²SCAN than its usual form) and black P (measured enthalpies usually start from red P or else from white P, which lies higher).", "r²SCAN puts the magnetic metals Cr, Fe and Co too low in energy beside many of their compounds, so one that has been made can seem unstable, most of all where that element is among its competing phases. In our tests, the formation energies of CoSb, Co₂P, Zr₂Co, HfCo₂, FeGe, FeSi and Cr₃Si lay about 0.1 to 0.2 eV per atom above measured ones, but those of Pt's alloys with Cr or Fe (CrPt₃, FePt, FePt₃ and Fe₃Pt) lay about as far below."], "structure": {"cell": {"a": 10.433, "b": 3.687, "c": 10.449, "beta": 92.52}, "sites": [["Zr", "2e", 0.054, 0.25, 0.3776], ["Zr", "2e", 0.2109, 0.25, 0.7144], ["Zr", "2e", 0.3728, 0.25, 0.4322], ["Zr", "2e", 0.5575, 0.25, 0.1246], ["Zr", "2e", 0.6926, 0.25, 0.82], ["Zr", "2e", 0.8893, 0.25, 0.061], ["Co", "2e", 0.1463, 0.25, 0.146], ["Co", "2e", 0.6249, 0.25, 0.383], ["P", "2e", 0.3009, 0.25, 0.9886], ["P", "2e", 0.4713, 0.25, 0.6845], ["P", "2e", 0.8153, 0.25, 0.4815], ["P", "2e", 0.9661, 0.25, 0.8119]], "relaxed_in": "r²SCAN", "before_relaxation": {"source": "a calculated one from the Alexandria database", "space_group": "Pnma", "cell": {"a": 10.496, "b": 3.704, "c": 10.418}, "sites": [["Zr", "4c", 0.0519, 0.25, 0.1215], ["Zr", "4c", 0.2065, 0.25, 0.7999], ["Zr", "4c", 0.38, 0.25, 0.0643], ["Co", "4c", 0.1315, 0.25, 0.3727], ["P", "4c", 0.3096, 0.25, 0.4969], ["P", "4c", 0.4722, 0.25, 0.812]]}}, "values": {"formation_energy_eV_per_atom": -1.188, "energy_above_hull_meV_per_atom": 0, "cohesive_energy_eV_per_atom": 5.95, "band_gap_eV": 0.0, "states_at_fermi_level_per_eV_per_atom": 0.46, "unenhanced_sommerfeld_coefficient_mJ_per_K2_per_mol_of_atoms": 1.07, "density_g_per_cm3": 6.53, "volume_Å3_per_atom": 16.73, "magnetic_order": "none", "dimensions_of_bonding": 3, "is_polar": false, "nearest_neighbours_Å": {"Co–P": 2.2, "Zr–Co": 2.51, "Zr–P": 2.66}, "neighbours": {"Zr1": "1 Co at 2.64 Å, 5 P (2 at 2.69, 2 at 2.71 and 1 at 2.76 Å) and 8 Zr at 3.35 to 3.69 Å", "Zr2": "2 Co at 2.74 Å, 5 P at 2.75 to 2.98 Å and 9 Zr at 3.20 to 3.69 Å", "Zr3": "3 Co (2 at 2.67 and 1 at 2.70 Å), 5 P (2 at 2.78, 1 at 2.79 and 2 at 2.87 Å) and 6 Zr at 3.26 to 3.48 Å", "Zr4": "5 P (2 at 2.67, 2 at 2.74 and 1 at 2.97 Å), 1 Co at 2.76 Å and 10 Zr at 3.27 to 3.69 Å", "Zr5": "2 Co at 2.51 Å, 4 P (1 at 2.66, 2 at 2.72 and 1 at 2.86 Å) and 6 Zr at 3.18 to 3.54 Å", "Zr6": "5 P (2 at 2.69, 2 at 2.74 and 1 at 2.76 Å), 3 Co (1 at 2.79 and 2 at 2.85 Å) and 9 Zr at 3.18 to 3.69 Å", "Co1": "3 P (2 at 2.24 and 1 at 2.35 Å) and 6 Zr at 2.51 to 2.85 Å", "Co2": "3 P at 2.20 Å and 6 Zr at 2.67 to 2.76 Å [CoP₃ trigonal plane]", "P1": "1 Co at 2.35 Å and 8 Zr at 2.67 to 2.98 Å", "P2 and P4": "2 Co at 2.20 to 2.24 Å (111 to 114° apart) and 7 Zr at 2.66 to 2.86 Å", "P3": "1 Co at 2.20 Å and 7 Zr (2 at 2.69, 3 at 2.76 and 2 at 2.87 Å)"}, "shortest_distances_of_other_pairs_Å": {"Co–Co": 3.69}, "lowest_mixture_of_other_formulas": [{"formula": "Zr3P2", "space_group": "Pnma", "share_of_atoms": 0.556, "formation_energy_eV_per_atom": -1.387, "structure_is_by_analogy": true}, {"formula": "ZrCoP", "space_group": "Pnma", "share_of_atoms": 0.333, "formation_energy_eV_per_atom": -1.141, "structure_is_from": "the Materials Project"}, {"formula": "ZrCo", "space_group": "Pm-3m", "share_of_atoms": 0.111, "formation_energy_eV_per_atom": -0.318, "structure_is_from": "the Materials Project"}], "energy_above_that_mixture_meV_per_atom": -1}, "notes_on_the_results": {"notes": ["The crystal's relaxation began in space group Pnma with 24 atoms in the primitive cell, and didn't keep that symmetry.", "Through its 4 to 5 P, each Zr shares a face with 0 to 1 Zr, edges with 3 to 11 Zr and 1 to 3 Co, and corners with 11 to 17 Zr (Zr–P–Zr 74 to 160°) and 2 to 5 Co. Through its 3 P, Co1 shares edges with 6 Zr, and corners with 10 Zr and 2 Co (Co–P–Co 111°). Through its 3 P, Co2 shares edges with 6 Zr, and corners with 9 Zr and 2 Co (Co–P–Co 114°).", "Another structure of this formula, one from Alexandria in space group Pnma, lies 9 meV per atom above the crystal.", "No lower state came from starting with parallel or opposed spins."]}, "run_times": {"relaxation_and_ground_state": ["The learned potential PET-OMat, first guess at the structure, which DFT may not use (24 atoms): 9 s on 4 vCPUs (AMD EPYC).", "r²SCAN single point, 26 runs: from 22 s (24 atoms, 108 k-points, light settings) to 7.7 min (24 atoms, 80 k-points, spin-polarised, light settings) on 4 vCPUs, summing to 68 min.", "r²SCAN single point, 4 runs (48 atoms, spin-polarised, light settings): from 68 s (40 k-points) to 4.4 min (48 k-points) on 16 vCPUs, summing to 11 min.", "r²SCAN single point, 2 runs (48 atoms, spin-polarised): 7 s (40 k-points, light settings) and 10 s (120 k-points) on one H100 GPU.", "r²SCAN relaxation, 2 runs (24 atoms, 90 k-points, 5 steps): 3.7 min and 3.8 min (spin-polarised) on 4 vCPUs.", "r²SCAN relaxation, 4 runs: from 59 s (24 atoms, 90 k-points, spin-polarised, 6 steps) to 11 min (48 atoms, 120 k-points, spin-polarised, 12 steps) on 16 vCPUs, summing to 20 min.", "r²SCAN single point with band energies (24 atoms, 108 k-points, bands at 190 k-points): 23 min on 4 vCPUs (Intel Xeon).", "Together these used 15 vCPU-hours and 17 s of an H100."]}}